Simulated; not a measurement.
{"subject": "Diffusion of one Bi adatom on fcc Co(111)", "series": ["Adatoms on fcc Co(111), in which the adatom changes", "Bi adatoms on metals' close-packed faces, in which the substrate's metal changes"], "substrate": "The cell has Co₆₄ and one adatom, in 10.06 × 10.06 Å at 60°, and is 21.9 Å high. It was cut from the fcc crystal (a = 3.557 Å in RPBE), with close-packed rows along x, and its lowest 32 atoms are held. In RPBE the slab's moments of over 0.3 μB are all parallel. The clean slab was relaxed in each semilocal method, also from one random shake, which found nothing lower by over 0.02 eV. No other reconstruction was tried, whatever the real face does.", "method": {"RPBE": "Plane-wave PAW in the DFT code, with a cutoff of 420 eV (the middle of a smooth one), 3 × 3 k-points centred on Γ, Gaussian smearing of 0.15 eV extrapolated to zero, and a dipole correction. Spin is collinear, with a free moment. Each site and saddle is converged to 0.03 eV/Å on DFT's own forces, and each saddle's DFT curvature along its path is negative or nearly zero, unless a doubt says otherwise. Forces had an SCF tolerance of 1e-6 eV an atom, which is looser than the default. Each energy had the default, and the program's search for lower electronic states. In a magnetic slab that search keeps the order of the slab's moments.", "r²SCAN+rVV10": "Converged in the same way at its own lattice constant (-1.5%), with a cutoff of 510 eV. Its points began at RPBE's, and it had no search of its own for other sites or paths.", "search": "The learned potential PET-OMat-S v1.0.0, corrected to this case's 23 RPBE points, proposed the structures. From 6 unlike places it found 2 sites and traced 2 paths between sites, and 6 exchanges with one surface atom, of which DFT followed the lowest if it came within about 0.6 eV of the hops. Every energy here is DFT's, but which sites a saddle joins, and the stability of each point in other directions, rest on that corrected potential. An exchange that DFT didn't follow can still end far below the adatom's lowest site.", "left_out": "The energies have no zero-point or thermal part, and no spin–orbit coupling. The cell is neutral, and the surface has no defects but those named."}, "known_errors": ["Against 87 measured barriers on flat faces, mostly of metals, r²SCAN+rVV10's median error is 26% (0.08 eV), more often too high than too low, which misses our mark of 20%. Between cases that share an adatom or a substrate and differ by over 0.1 eV, it has the right order in 169 of 186 pairs, with a mean error of 47% of the mean difference. The measurements have errors too, and those of different laboratories sometimes differ severalfold. On the 67 that all three have, the median errors are 25% in r²SCAN+rVV10, 26% in PBEsol and 19% in RPBE.", "Against 26 measured adsorption energies of metal atoms, nearly all on metals, r²SCAN+rVV10's median error is 26% (0.53 eV; always guessing the measured median gives 15%), and it binds too strongly in 21. That misses our mark of 10%.", "A harder search from other starts, begun on another potential, was made for 24 random cases of this sort. It changed none of 31 barriers by over 0.03 eV, and 2 more had a value in only one of the searches. Rearranged structures are only met by chance, and it met one over 0.1 eV below the usual search's lowest in 1 of those cases. In one its lowest site was 1.6 eV (20%) higher.", "In 15 random cases on flat metals, two more layers with a finer k-mesh and more vacuum changed barriers by a mean of 0.01 eV (2% of their mean size) and at most 0.03 eV, and adsorption energies by a mean of 0.04 eV (1% or less of their mean size) and at most 0.14 eV. In 1 case the larger cell gave no barrier. In one more the two cells' lowest sites were unlike structures, 2.8 eV apart.", "In 11 random cases on flat metals, a wider cell changed barriers by a mean of 0.01 eV (3% of their mean size) and at most 0.07 eV, and adsorption energies by a mean of 0.04 eV (1% of their mean size) and at most 0.11 eV. In one more the two cells' lowest sites were unlike structures, 1.1 eV apart."], "meanings": "An adsorption energy is from the clean slab and the free atom, and is negative where the atom binds. A barrier for hopping is the highest saddle on the lowest route that was found from the adatom's lowest site to a copy of it, less that site's energy. A structure counts as rearranged, and not as a site, if an atom of the slab has left its place, or if the adatom lies over 2 Å below where it would touch the slab from above (by covalent radii).", "energies_eV": {"barrier for hopping, in the easiest direction": {"RPBE": 0.052, "r²SCAN+rVV10": 0.107}, "adsorption energy": {"RPBE": -2.999, "r²SCAN+rVV10": -3.793}}, "rates_per_second": {"about": "At 25, 100, 250 and 400 °C, for crossing one copy of that saddle from the site that its barrier counts from, by transition-state theory with no tunnelling or recrossing. Every method takes RPBE's prefactors, which treat the adatom alone, on a held slab, as a quantum harmonic oscillator. The prefactors haven't been checked against measurements, and an error of 0.1 eV in a barrier changes a rate 49-fold at 25 °C and 5.6-fold at 400 °C.", "hopping, in the easiest direction": {"prefactor": "8.2e11, 8.2e11, 8.2e11, 8.2e11 (from vibrations of 1.1, 1.1 and 3.5 THz at the site, and 1.5 and 3.5 THz across the saddle)", "RPBE": "1.1e11, 1.6e11, 2.6e11, 3.3e11", "r²SCAN+rVV10": "1.3e10, 2.9e10, 7.6e10, 1.3e11"}}, "routes_in_RPBE": {"barrier for hopping, in the easiest direction": "Routes of this height span the whole plane. On the corrected potential one of them has 2 moves, of 1.5 and 1.4 Å, and advances by (2.5, 0.0) Å."}, "sites_and_saddles_in_RPBE": {"lowest site": {"place": "an fcc hollow (above no atom of the second layer)", "nearest_neighbours_A": "3 Co at 2.64", "height_over_the_clean_slab's_outermost_atom_A": 2.19, "most_displaced_atom_of_the_slab": "Co, by 0.04 Å", "adatom's_Bader_charge_e": 0.17, "adatom's_Hirshfeld_moment_muB_along_the_top_layer's": -0.11, "change_in_the_work_function_eV": -0.39, "atoms_around_the_adatom_A": "Bi 0.00 0.00 0.00; Co 1.29 -0.74 -2.18; Co -1.29 -0.74 -2.18; Co 0.00 1.49 -2.18; Co 0.00 -2.89 -2.17; Co 2.51 1.45 -2.17; Co -2.51 1.45 -2.17"}, "saddle of the hop": {"energy_over_the_lowest_site_eV": 0.052, "place": "0.2 Å from a bridge", "nearest_neighbours_A": "1 Co at 2.58, 1 Co at 2.59, 1 Co at 2.87", "height_over_the_clean_slab's_outermost_atom_A": 2.18, "most_displaced_atom_of_the_slab": "Co, by 0.08 Å", "adatom's_Bader_charge_e": 0.17, "adatom's_Hirshfeld_moment_muB_along_the_top_layer's": -0.12, "change_in_the_work_function_eV": -0.39, "adatom's_rough_share_of_the_motion_along_the_path": 0.97, "atoms_around_the_adatom_A": "Bi 0.00 0.00 0.00; Co 0.45 -1.28 -2.20; Co -0.89 1.03 -2.20; Co 1.67 0.97 -2.13; Co -2.07 -1.19 -2.12; Co 2.93 -1.21 -2.17; Co 0.42 3.15 -2.17; Co -3.36 0.97 -2.18; Co -0.84 -3.40 -2.18; Co 0.42 0.24 -4.15"}, "other site 1": {"energy_over_the_lowest_site_eV": 0.045, "place": "an hcp hollow (above an atom of the second layer)", "nearest_neighbours_A": "2 Co at 2.64, 1 Co at 2.65", "height_over_the_clean_slab's_outermost_atom_A": 2.18, "most_displaced_atom_of_the_slab": "Co, by 0.06 Å", "adatom's_Bader_charge_e": 0.17, "adatom's_Hirshfeld_moment_muB_along_the_top_layer's": -0.15, "change_in_the_work_function_eV": -0.38, "atoms_around_the_adatom_A": "Bi 0.00 0.00 0.00; Co 1.29 0.76 -2.17; Co -0.02 -1.50 -2.17; Co -1.32 0.76 -2.17; Co 2.49 -1.44 -2.16; Co -0.01 2.90 -2.16; Co -2.52 -1.44 -2.16; Co -0.01 0.01 -4.14"}}, "clean_surface": {"work_function_eV": {"RPBE": 4.82, "r²SCAN+rVV10": 5.2}, "top_layer's_d_band_centre_from_the_Fermi_level_eV": {"RPBE": {"Co": -1.34}}, "largest_Hirshfeld_moment_of_an_atom_muB": {"RPBE": 1.76, "r²SCAN+rVV10": 1.86}}, "free_atom": {"moment_muB": {"RPBE": 3.0, "r²SCAN+rVV10": 3.0}}, "run_times": ["r²SCAN+rVV10 relaxation of a bulk metal in the DFT code (1 atoms): 13 s on 8 vCPUs (AMD EPYC).", "r²SCAN+rVV10 relaxation of a clean slab (64 atoms): 470 s on 16 vCPUs (AMD EPYC).", "RPBE relaxation of a bulk metal in the DFT code (1 atoms): 6 s on 8 vCPUs (AMD EPYC).", "RPBE relaxation of a clean slab, 2 runs (64 atoms): 52 to 285 s each on 16 vCPUs (Intel Xeon).", "search for sites and paths on the learned potential PET-OMat-S v1.0.0 (65 atoms): 84 s on 8 vCPUs (Intel Xeon).", "RPBE single points that steer the search in the DFT code, 4 runs (65 atoms): 9 to 15 s each on one H100.", "search for sites and paths on the learned potential PET-OMat-S v1.0.0, corrected to the DFT points so far, 4 runs (65 atoms): 60 to 268 s each on 8 vCPUs (AMD EPYC, Intel Xeon).", "RPBE points that settle a minimum, and its search for lower states, in the DFT code, 2 runs (65 atoms): 28 to 33 s each on one H100.", "RPBE points that settle a saddle, and its search for lower states, in the DFT code (65 atoms): 69 s on one H100.", "RPBE single point of a clean slab, with the search for lower states, in the DFT code (64 atoms): 154 s on 16 vCPUs (AMD EPYC).", "RPBE states of a free atom in the DFT code (1 atoms): 14 s on 8 vCPUs (AMD EPYC).", "RPBE single points for the adatom's vibrations in the DFT code, 2 runs (65 atoms): 22 to 35 s each on one H100.", "r²SCAN+rVV10 single point of a clean slab, with the search for lower states, in the DFT code (64 atoms): 532 s on 16 vCPUs (Intel Xeon).", "r²SCAN+rVV10 states of a free atom in the DFT code (1 atoms): 66 s on 8 vCPUs (AMD EPYC).", "r²SCAN+rVV10 points that settle a minimum, and its search for lower states, in the DFT code, 2 runs (65 atoms): 34 to 49 s each on one H100.", "r²SCAN+rVV10 points that settle a saddle, and its search for lower states, in the DFT code (65 atoms): 104 s on one H100."]}